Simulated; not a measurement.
{"formula": "CaTi5O11", "space_group": "Pnma", "property": "dielectric response", "method": {"name": "r²SCAN perturbation theory, at 0 K", "program": "dft", "known_error": "In our tests against measurements, in r²SCAN, electronic permittivities over 5, in transition metals' compounds, were typically 16% too high (12 crystals), and static ones from 20 to 40 were 16% off (20, mostly measured at room temperature)."}, "notes": ["The indices and the reflectance, at normal incidence, hold well below the gap and above the vibrations, and the polarisability is by Clausius and Mossotti's relation. A single permittivity is a mean over directions, and the single index and the reflectance follow from the mean electronic permittivity. The principal indices are listed lowest first, and the birefringence is their spread.", "Tensors have x along a and y in the plane of a and b, and a Born tensor is that of the atom at its site's listed position, with a row for each direction of the field. An element's sites are numbered in the structure's order.", "The listed frequencies are harmonic, at Γ and transverse, with each degenerate set given once. Stability away from Γ wasn't calculated.", "The remaining notes are on the crystal's structure and ground state.", "In a wide-gap oxide of Ti, V, Nb, Ta, Mo or W, the gap in r²SCAN is typically 0 to 15% below the measured edge of absorption, by our tests."], "caution": "Some of these results are doubtful; see the notes after them.", "structure": {"cell": {"a": 12.047, "b": 17.791, "c": 3.767}, "sites": [["Ca", "4c", 0.1191, 0.25, 0.0066], ["Ti", "4c", 0.4067, 0.25, 0.9729], ["Ti", "8d", 0.0668, 0.0775, 0.5004], ["Ti", "8d", 0.2283, 0.5752, 0.5007], ["O", "4c", 0.4235, 0.25, 0.5015], ["O", "8d", 0.0456, 0.1779, 0.5013], ["O", "8d", 0.0793, 0.5452, 0.5003], ["O", "8d", 0.1063, 0.0765, 0.0007], ["O", "8d", 0.2097, 0.675, 0.4993], ["O", "8d", 0.2403, 0.0544, 0.5006]], "relaxed_in": "r²SCAN", "starting_structure": "a calculated one from the Materials Cloud three-dimensional crystals database, as copied in the data set Massive Atomic Diversity"}, "values": {"static_permittivity": 31.4, "electronic_permittivity": 5.25, "ionic_permittivity": 26.1, "refractive_index": 2.29, "principal_refractive_indices": [2.265, 2.283, 2.325], "birefringence": 0.061, "reflectance_below_the_gap": 0.154, "electronic_polarisability_Å3_per_formula_unit": 28.2, "static_permittivity_tensor": [[24.4, 0, 0], [0, 39.2, 0], [0, 0, 30.6]], "electronic_permittivity_tensor": [[5.21, 0, 0], [0, 5.13, 0], [0, 0, 5.41]], "born_charges_e": [{"site": "Ca", "mean": 2.49, "tensor": [[2.56, 0, -0.01], [0, 2.68, 0], [0.13, 0, 2.22]]}, {"site": "Ti1", "mean": 6.43, "tensor": [[5.32, 0, -0.43], [0, 6.35, 0], [-0.27, 0, 7.62]]}, {"site": "Ti2", "mean": 5.5, "tensor": [[5.37, -0.17, 0], [0.15, 5.4, 0.01], [-0.05, -0.05, 5.74]]}, {"site": "Ti3", "mean": 5.64, "tensor": [[6.18, -0.15, 0], [0.3, 5.31, -0.01], [-0.04, -0.08, 5.42]]}, {"site": "O1", "mean": -3.09, "tensor": [[-1.55, 0, 0.32], [0, -1.42, 0], [0.27, 0, -6.31]]}, {"site": "O2", "mean": -2.6, "tensor": [[-1.87, 0.98, 0.03], [0.94, -4.29, -0.03], [0.04, 0.01, -1.65]]}, {"site": "O3", "mean": -2.93, "tensor": [[-5.33, -0.08, -0.01], [0.02, -2.47, 0], [0.07, -0.01, -1.0]]}, {"site": "O4", "mean": -2.95, "tensor": [[-2.92, 0.04, 0.01], [0.06, -1.14, 0], [0.01, 0.01, -4.78]]}, {"site": "O5", "mean": -2.66, "tensor": [[-2.25, 1.22, -0.08], [1.37, -4.72, 0.11], [-0.09, 0.16, -1.02]]}, {"site": "O6", "mean": -2.91, "tensor": [[-2.34, -0.05, 0], [0.1, -1.9, 0], [0, 0, -4.47]]}], "infrared_active_frequencies_cm-1": [66, 100, 119, 126, 130, 134, 139, 139, 157, 158, 172, 174, 178, 186, 188, 195, 195, 198, 207, 211, 247, 250, 254, 258, 259, 263, 269, 270, 273, 279, 287, 291, 301, 302, 308, 321, 321, 327, 339, 341, 357, 358, 366, 374, 377, 383, 415, 423, 431, 435, 437, 457, 465, 472, 474, 499, 499, 501, 520, 522, 530, 585, 595, 600, 611, 647, 647, 675, 687, 724, 754, 770, 842, 910, 917], "permittivity_that_each_adds": [0.65, 0.04, 0.31, 0.07, 0.24, 0.04, 0.0, 0.0, 0.42, 0.09, 0.07, 5.55, 0.04, 0.01, 0.06, 0.03, 0.0, 0.01, 0.2, 1.74, 0.07, 0.01, 0.22, 0.0, 0.0, 0.29, 0.0, 0.13, 3.46, 0.43, 0.29, 0.01, 0.52, 0.03, 0.9, 1.77, 0.43, 0.0, 0.31, 2.06, 0.09, 0.01, 0.4, 0.44, 0.04, 0.0, 0.1, 0.0, 0.04, 1.7, 0.52, 0.0, 0.0, 0.0, 0.0, 0.08, 0.06, 0.11, 0.63, 0.0, 0.45, 0.01, 0.0, 0.05, 0.01, 0.0, 0.0, 0.08, 0.56, 0.0, 0.0, 0.22, 0.0, 0.01, 0.0], "other_optical_frequencies_cm-1": [71, 85, 90, 92, 96, 97, 104, 110, 110, 112, 118, 123, 125, 128, 131, 134, 141, 163, 166, 173, 176, 179, 179, 181, 184, 185, 188, 188, 194, 196, 201, 202, 204, 207, 210, 210, 213, 215, 227, 228, 232, 248, 251, 254, 256, 257, 263, 265, 268, 268, 269, 271, 280, 282, 290, 295, 295, 297, 308, 314, 315, 317, 322, 326, 328, 328, 329, 330, 331, 339, 339, 362, 366, 369, 370, 374, 388, 392, 394, 401, 425, 428, 433, 435, 438, 445, 451, 453, 463, 464, 468, 471, 475, 486, 486, 492, 500, 503, 512, 520, 521, 533, 540, 541, 545, 603, 610, 610, 610, 622, 628, 637, 646, 646, 668, 692, 716, 736, 789, 799, 856, 857, 866, 887, 900, 906], "highest_polar_longitudinal_frequency_cm-1": 922}, "ground_state": {"method": "r²SCAN", "program": "dft", "energy_above_hull_meV_per_atom": 1, "magnetic_order": "none"}, "notes_on_the_results": {"notes": ["The k-mesh may be coarse for the vibrations. It wasn't refined further, since a small error in their forces would change the static permittivity by under 4%.", "Of the 26.1 that the ions add to the mean permittivity, 5.55 comes from the vibration at 174 cm⁻¹ (kinetic energy 49% Ti and 46% O) and 3.46 from that at 273 cm⁻¹ (72% O and 27% Ti). The lowest vibration that adds 0.1 or more is at 66 cm⁻¹ (62% Ti and 34% O), and adds 0.65. The polar vibrations' mean frequency, weighted by what each adds and taken over inverse squares, is 208 cm⁻¹.", "The lowest optical vibration's kinetic energy is 62% Ti and 34% O, and the highest one's 84% O and 16% Ti.", "The structure's symmetry forbids piezoelectricity."]}, "run_times": {"this_property": ["r²SCAN DFPT Γ-point phonons, permittivity and Born charges with their ground state (68 atoms, 12 k-points, further k-points of its own for the field's response): 10 min on 16 vCPUs (AMD EPYC)."]}}